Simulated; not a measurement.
{"formula": "Sr7CaTi8O24", "space_group": "Pm-3m", "property": "band gap", "method": {"name": "HSE06, without phonons or spin–orbit coupling, but for the values that name the coupling", "program": "dft", "known_error": "In our tests on 25 oxides of early transition metals to which it gave 2 to 4 eV, HSE06 missed the measured gap, mostly an edge of absorption, by 0.4 eV on average, and was usually too wide."}, "notes": ["Whether the gap is direct is left open, since the calculated cell is nearly 8 copies of a smaller one, whose bands it folds together."], "values": {"band_gap_eV": 3.35, "gap_type": null, "least_direct_gap_eV": null, "band_gap_with_spin_orbit_eV": 3.33}, "structure": {"cell": {"a": 7.8}, "sites": [["Sr", "1a", 0, 0, 0], ["Sr", "3c", 0, 0.5, 0.5], ["Sr", "3d", 0.5, 0, 0], ["Ca", "1b", 0.5, 0.5, 0.5], ["Ti", "8g", 0.2508, 0.2508, 0.2508], ["O", "12i", 0, 0.2508, 0.2508], ["O", "12j", 0.5, 0.2519, 0.2519]], "relaxed_in": "r²SCAN", "starting_structure": "a calculated one from the Materials Project"}, "ground_state": {"method": "r²SCAN", "program": "dft", "energy_above_hull_meV_per_atom": 9, "band_gap_eV": 2.27, "magnetic_order": "none"}, "notes_on_the_results": {"notes": ["The gap with spin–orbit coupling is HSE06's, less the 0.02 eV that the coupling takes from the gap in r²SCAN on this structure."]}, "run_times": {"this_property": ["HSE06 single point with band energies (40 atoms, 3×3×3 k-mesh, bands at 1 k-point): 30 s on 16 vCPUs (AMD EPYC).", "r²SCAN+SOC single point with band energies (40 atoms, 3×3×3 k-mesh, with a search for the band edges over many further k-points): 27 s on 16 vCPUs (AMD EPYC).", "Together these used 15 vCPU-minutes.", "Of these, the runs added for a study of the band edges with spin–orbit coupling (methods run: r²SCAN+SOC) used 7.2 vCPU-minutes.", "A calculation may also rest on runs that weren't added for it."]}}